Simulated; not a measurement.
{"formula": "PaO2Br", "space_group": "Cmcm", "property": "electric field gradients and quadrupole couplings", "method": {"name": "r²SCAN+rVV10", "program": "dft", "known_error": "In our tests on 74 crystals, 83 quadrupole couplings of various elements lay typically 10% from the measured ones, and within 25% four times in five, though small ones can be far off."}, "notes": ["The gradients are for atoms at rest. Vzz is the tensor's principal value of largest size. A coupling is the size of eQVzz/h, for the isotope's tabulated quadrupole moment Q (Stone, IAEA, INDC(NDS)-0833, 2021). A site's number counts its element's sites in the structure's order. The gradients are calculated with harder PAW data than usual, which can change the gradients at elements other than Pa by about a tenth.", "Spin–orbit coupling is left out, which can move the gradients at and beside Pa. In our tests it moved some heavy elements' by next to nothing, and Bi's in Bi₂Se₃ by over half.", "The remaining notes are on the crystal's structure and ground state.", "Few compounds of Pa have been made, so a missing competing phase is likelier than usual.", "Where empty 5f levels set the gap, that in r²SCAN+rVV10 can be far narrower than a hybrid functional's, and we haven't tested it against measurement.", "With spin–orbit coupling a gap in r²SCAN+rVV10 is usually too narrow, so it needn't be nearer the real one than the gap without."], "values": {"sites": {"Pa": {"Vzz_1e21_V_per_m2": 35.8, "asymmetry": 0.19, "Vzz_axis": "along b (towards a neighbouring O)"}, "O1": {"Vzz_1e21_V_per_m2": 1.3, "asymmetry": 0.76, "isotope": "17O", "quadrupole_coupling_size_MHz": 0.805, "highest_NQR_line_MHz": 0.221}, "O2": {"Vzz_1e21_V_per_m2": -0.62, "asymmetry": 0.66, "isotope": "17O", "quadrupole_coupling_size_MHz": 0.383, "highest_NQR_line_MHz": 0.107}, "Br": {"Vzz_1e21_V_per_m2": -10.9, "asymmetry": 0.29, "isotope": "79Br", "quadrupole_coupling_size_MHz": 81.5, "highest_NQR_line_MHz": 41.3}}}, "structure": {"cell": {"a": 4.165, "b": 20.243, "c": 4.037}, "sites": [["Pa", "4c", 0, 0.0783, 0.25], ["O", "4c", 0, 0.5787, 0.25], ["O", "4c", 0, 0.9642, 0.25], ["Br", "4c", 0, 0.8136, 0.25]], "relaxed_in": "r²SCAN+rVV10", "starting_structure": "a guess, made by putting other elements into another crystal's structure, and relaxing or resizing it with learned potentials"}, "ground_state": {"method": "r²SCAN+rVV10", "program": "dft", "energy_above_hull_meV_per_atom": 0, "magnetic_order": "none"}, "run_times": {"this_property": ["r²SCAN+rVV10 single point with electric field gradients (8 atoms, 270 k-points, 800 eV cutoff): 1.9 min on 4 vCPUs (Intel Xeon)."]}}